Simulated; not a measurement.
{"material": "amorphous SiO₂/largely crystalline HfO₂ with an oxide layer of 75% Ra and 25% Dy", "family": "dipole layers between amorphous silica and largely crystalline hafnia", "design": {"dopant": "Ra", "codopant": "Dy", "share": 25}, "added_cations_1e14_per_cm2": {"Dy": 1.81, "Ra": 5.44}, "method": "Learned potentials made this structure. NEP89 quenched the two films, and PET-MAD relaxed them, and then, with every mass set to 25 u, melted the middle of the stack at 5000 K, held it at 3200 K for 4.5 ps, cooled it to 1400 K in 9 ps and then to 100 K, and relaxed it. r²SCAN in our DFT code at 500 eV (PAW, Γ point, dipole correction) then relaxed it for up to 12 steps, towards 0.12 eV/Å. Atoms tagged 0 stayed where the potentials put them, and those tagged 2 moved as one body. The undoped stacks' and crystalline oxides' values were calculated beforehand in our DFT code, with the same PAW files. A threshold shift is the vacuum step of a blank, which is the same stack with a layer of HfO₂, less this stack's. The learned potential is poor for open 4f shells, so it melted Y in place of Dy, and only the DFT relaxation tells the two apart. There Dy is trivalent, with its 4f electrons held in the core, so their levels are left out of the gap.", "check_against_measurements": "This method missed its check: for six elements, differences between mean shifts were 0.32 V off, where 0.25 was allowed and predicting no change gives 0.44. That supports a large change's direction, and not its size. The other quantities are unchecked. Measured with Dy alone, in other stacks: about −0.25 V from a 1 nm cap, of which an unknown share reached the interface (Van Elshocht et al., Journal of Vacuum Science and Technology B 27, 209, 2009). No measured shift was compared for Ra.", "limits": "There is no silicon channel, gate metal or fixed charge, and the layer was put at the interface by hand. The potentials have no explicit long-range electrostatics. PET-MAD's energies favour large dipoles more than r²SCAN's do, so it probably exaggerates differences between layers. The slab's free faces can set its gap. The melt's height is fixed by an assumed volume for each oxide, which the added thickness mostly repeats.", "note": "This is one small glass. Its step scatters from glass to glass by 0.6 to 1.2 V, depending on the layer, so only the mean of many is a prediction. A state's shares are as our DFT code divides it among the atoms, and another division would give other shares.", "caution": "Some of these results are doubtful; see the notes after them.", "zero_of_the_shifts": "The blank only adds HfO₂ to HfO₂, which should shift nothing, yet its vacuum step lies 0.26 ± 0.05 V from that of the stack with no layer, for an unknown cause. So the zero of these shifts is unsure by about that much, and those from the blank were mostly more negative than the measured ones.", "threshold_shift_of_all_cells_V": {"mean": -1.025, "standard_error": 0.08, "cells": 124, "mean_from_the_stack_with_no_layer": -0.768}, "r2SCAN": {"vacuum_step_hafnia_less_silica_eV": 0.448, "slab_gap_eV": 3.083, "highest_filled_state_shares": {"Si": 0.0, "O": 0.95, "Hf": 0.05, "Dy": 0.0, "Ra": 0.0}, "lowest_empty_state_shares": {"Si": 0.25, "O": 0.61, "Hf": 0.01, "Dy": 0.0, "Ra": 0.14}, "threshold_shift_V": -2.064, "largest_force_left_eV_per_angstrom": 0.678, "dopants": {"Dy": {"effective_coordination_number": 5.84, "oxygen_bond_angstrom": 2.287, "share_of_its_oxygens_on_Si": 0.6, "share_of_its_oxygens_on_Hf": 0.4}, "Ra": {"effective_coordination_number": 5.4, "oxygen_bond_angstrom": 2.762, "share_of_its_oxygens_on_Si": 0.41, "share_of_its_oxygens_on_Hf": 0.59}}, "Si_O_Si_bridges": 44, "oxygens_on_one_Si": 8, "O_O_bonds": 0}, "structure_from_the_learned_potentials": {"cell_angstrom": [10.5, 10.5, 30.0], "elements": "Si O Si O O O O O O Si O O O O Si Si O Si O Si O O O O Si O Si Si O O Si O O Si Si Si O O O Si O Si O O O Si Si Si Si O O O O O O O O O O O Si Si O O Si O O Si O O O O Hf O O O O O O O O O O O Hf Hf Hf O Hf O O O O O Hf Hf O O Hf O Hf O O O Hf O O O O Hf Hf O O Hf O O O O Hf Hf O O Hf Hf O O Hf O O Hf O O O Hf Hf O O O Hf O Hf O Hf O Dy Ra O Ra O Ra O Ra Ra Ra O O O O O O Dy", "tags": "11101010110010101110000110000110000010011010110111100110111000100001110011112122211211121222111221212222121122212221211121121112211112211221222211111111111111111", "positions_angstrom": [[5.891, 3.166, 14.27], [0.546, 0.908, 10.654], [2.632, 8.586, 11.794], [9.895, 1.526, 6.264], [8.874, 2.528, 12.383], [2.95, 8.216, 5.542], [3.892, 8.404, 12.748], [3.954, 6.67, 8.967], [6.379, 2.982, 12.657], [9.661, 2.027, 13.777], [7.539, 0.433, 5.496], [5.524, 9.154, 5.467], [1.625, 7.286, 11.789], [8.316, 4.594, 7.908], [7.086, 7.898, 10.163], [4.426, 3.384, 8.79], [3.091, 4.21, 12.315], [7.181, 4.839, 9.026], [1.903, 2.974, 10.281], [0.412, 2.685, 6.807], [1.203, 8.597, 7.454], [1.874, 0.763, 8.432], [1.94, 2.366, 6.391], [7.17, 6.478, 9.334], [8.688, 6.42, 12.316], [10.326, 4.081, 6.242], [7.068, 9.426, 5.938], [8.041, 10.284, 8.537], [0.317, 2.795, 8.436], [5.535, 8.372, 10.122], [1.404, 0.833, 12.048], [9.375, 7.399, 7.488], [2.1, 6.208, 7.037], [9.219, 7.242, 5.87], [4.06, 9.236, 6.197], [2.875, 1.327, 7.242], [0.648, 1.572, 13.245], [3.12, 4.274, 8.462], [8.546, 5.795, 5.545], [7.717, 3.578, 11.936], [4.588, 2.234, 14.291], [1.636, 7.568, 6.264], [7.629, 7.5, 11.649], [5.764, 4.244, 8.437], [7.947, 4.998, 12.696], [3.135, 3.019, 11.322], [8.265, 1.59, 6.373], [4.192, 8.247, 9.216], [0.613, 6.803, 10.595], [4.484, 2.933, 10.364], [7.759, 9.44, 9.941], [0.289, 7.352, 5.337], [3.415, 0.221, 6.198], [9.854, 6.037, 11.244], [3.068, 8.895, 10.223], [9.588, 9.929, 8.201], [7.541, 3.962, 10.374], [2.942, 1.457, 11.945], [9.055, 0.746, 14.565], [7.849, 1.303, 7.952], [10.303, 8.498, 8.251], [2.657, 5.803, 8.511], [1.441, 5.902, 9.569], [7.112, 9.356, 7.57], [8.732, 4.411, 6.364], [4.313, 8.902, 7.748], [8.168, 8.371, 5.336], [1.128, 1.836, 9.44], [1.664, 9.773, 12.381], [0.016, 8.083, 9.802], [4.19, 2.051, 7.888], [7.878, 3.098, 5.871], [4.352, 9.99, 19.471], [2.042, 7.19, 15.795], [4.37, 8.531, 20.853], [2.891, 6.595, 18.678], [0.793, 4.309, 24.663], [4.118, 3.329, 20.46], [4.295, 4.309, 24.663], [0.794, 9.558, 24.664], [9.546, 1.9, 22.654], [4.313, 0.832, 21.035], [9.586, 1.077, 18.853], [7.794, 9.557, 24.663], [7.805, 10.062, 19.278], [4.385, 4.924, 19.144], [6.114, 7.425, 20.572], [4.296, 9.557, 24.663], [2.472, 7.376, 20.616], [6.045, 9.875, 22.844], [6.043, 1.902, 22.654], [9.546, 9.874, 22.843], [0.702, 8.571, 20.74], [9.394, 6.056, 19.013], [2.598, 8.242, 17.351], [2.544, 8.407, 24.234], [4.291, 7.117, 24.601], [8.395, 6.693, 16.328], [9.546, 3.158, 24.236], [7.997, 3.338, 20.341], [4.295, 5.742, 23.133], [7.797, 4.308, 24.664], [7.797, 7.116, 24.604], [4.296, 1.868, 24.61], [9.548, 7.36, 20.523], [2.544, 4.627, 22.845], [9.484, 8.923, 18.976], [3.356, 4.072, 17.705], [9.546, 4.622, 22.841], [6.045, 3.157, 24.237], [9.546, 8.407, 24.235], [5.94, 0.926, 19.039], [0.795, 7.116, 24.608], [4.296, 0.495, 23.138], [2.539, 7.153, 22.65], [4.253, 5.997, 20.942], [0.796, 1.867, 24.609], [4.139, 9.459, 17.282], [7.742, 4.895, 19.02], [0.69, 10.02, 19.269], [2.547, 1.905, 22.655], [5.987, 3.644, 18.871], [9.626, 2.174, 20.562], [2.545, 3.159, 24.238], [0.772, 0.777, 20.988], [6.102, 8.888, 19.029], [2.479, 2.148, 20.562], [6.046, 4.625, 22.845], [6.046, 7.15, 22.652], [6.041, 2.276, 20.484], [6.062, 6.199, 18.825], [0.802, 3.213, 20.084], [7.685, 5.973, 20.967], [7.796, 0.492, 23.136], [0.794, 5.744, 23.134], [1.094, 9.536, 17.286], [8.512, 3.894, 17.393], [7.795, 1.866, 24.606], [0.796, 0.495, 23.137], [7.817, 8.542, 20.786], [7.797, 5.742, 23.134], [9.548, 7.15, 22.652], [6.045, 8.408, 24.233], [2.546, 9.879, 22.846], [8.549, 1.737, 16.583], [6.412, 8.19, 16.505], [7.724, 10.314, 17.205], [5.379, 0.233, 12.57], [9.712, 3.222, 14.884], [4.375, 1.881, 16.9], [6.962, 2.545, 15.324], [3.546, 5.942, 13.985], [0.831, 4.768, 17.836], [10.128, 8.606, 15.305], [2.644, 1.003, 18.966], [5.894, 4.748, 14.678], [7.806, 0.847, 20.934], [9.176, 6.852, 13.739], [2.527, 9.019, 19.319], [0.883, 6.082, 20.982], [8.197, 4.944, 15.26]]}, "structure_after_r2SCAN": {"cell_angstrom": [10.5, 10.5, 30.0], "elements": "Si O Si O O O O O O Si O O O O Si Si O Si O Si O O O O Si O Si Si O O Si O O Si Si Si O O O Si O Si O O O Si Si Si Si O O O O O O O O O O O Si Si O O Si O O Si O O O O Hf O O O O O O O O O O O Hf Hf Hf O Hf O O O O O Hf Hf O O Hf O Hf O O O Hf O O O O Hf Hf O O Hf O O O O Hf Hf O O Hf Hf O O Hf O O Hf O O O Hf Hf O O O Hf O Hf O Hf O Dy Ra O Ra O Ra O Ra Ra Ra O O O O O O Dy", "tags": "11101010110010101110000110000110000010011010110111100110111000100001110011112122211211121222111221212222121122212221211121121112211112211221222211111111111111111", "positions_angstrom": [[5.742, 3.185, 13.898], [0.486, 0.928, 10.626], [2.653, 8.647, 11.803], [9.895, 1.526, 6.264], [9.042, 2.666, 12.175], [2.95, 8.216, 5.542], [3.901, 8.559, 12.769], [3.954, 6.67, 8.967], [6.469, 2.888, 12.408], [9.685, 2.169, 13.637], [7.539, 0.433, 5.496], [5.524, 9.154, 5.467], [1.764, 7.271, 11.73], [8.316, 4.594, 7.908], [7.103, 7.91, 10.179], [4.426, 3.384, 8.79], [3.072, 4.137, 12.369], [7.178, 4.856, 9.007], [1.893, 2.996, 10.263], [0.412, 2.685, 6.807], [1.203, 8.597, 7.454], [1.874, 0.763, 8.432], [1.94, 2.366, 6.391], [7.18, 6.486, 9.345], [8.666, 6.466, 12.398], [10.326, 4.081, 6.242], [7.068, 9.426, 5.938], [8.041, 10.284, 8.537], [0.317, 2.795, 8.436], [5.552, 8.365, 10.11], [1.366, 0.818, 12.018], [9.375, 7.399, 7.488], [2.1, 6.208, 7.037], [9.219, 7.242, 5.87], [4.06, 9.236, 6.197], [2.875, 1.327, 7.242], [0.683, 1.634, 13.205], [3.12, 4.274, 8.462], [8.546, 5.795, 5.545], [7.789, 3.6, 11.812], [4.652, 2.019, 13.956], [1.636, 7.568, 6.264], [7.688, 7.577, 11.651], [5.764, 4.244, 8.437], [7.87, 5.045, 12.542], [3.106, 2.985, 11.338], [8.265, 1.59, 6.373], [4.195, 8.249, 9.228], [0.659, 6.829, 10.625], [4.459, 2.914, 10.352], [7.739, 9.482, 9.939], [0.289, 7.352, 5.337], [3.415, 0.221, 6.198], [9.938, 6.147, 11.423], [3.099, 8.945, 10.21], [9.588, 9.929, 8.201], [7.616, 3.926, 10.249], [2.907, 1.385, 11.831], [8.916, 0.941, 14.345], [7.849, 1.303, 7.952], [10.303, 8.498, 8.251], [2.657, 5.803, 8.511], [1.416, 5.909, 9.545], [7.112, 9.356, 7.57], [8.732, 4.411, 6.364], [4.313, 8.902, 7.748], [8.168, 8.371, 5.336], [1.122, 1.844, 9.453], [1.553, 9.746, 12.291], [0.014, 8.075, 9.795], [4.19, 2.051, 7.888], [7.878, 3.098, 5.871], [3.866, 10.719, 19.06], [1.419, 7.78, 15.561], [3.868, 9.267, 20.444], [2.391, 7.304, 18.28], [0.323, 5.065, 24.225], [3.607, 4.053, 19.87], [3.825, 5.065, 24.225], [0.324, 10.314, 24.225], [9.076, 2.656, 22.216], [3.836, 1.569, 20.598], [9.106, 1.683, 18.504], [7.324, 10.313, 24.224], [7.333, 10.717, 18.899], [3.914, 5.68, 18.628], [5.618, 8.14, 20.148], [3.826, 10.314, 24.225], [2.0, 8.083, 20.186], [5.575, 10.631, 22.405], [5.573, 2.658, 22.216], [9.076, 10.63, 22.404], [0.228, 9.275, 20.361], [8.994, 6.792, 18.476], [2.059, 8.97, 16.95], [2.074, 9.163, 23.796], [3.821, 7.873, 24.163], [7.206, 6.573, 16.383], [9.076, 3.914, 23.798], [7.532, 4.074, 19.845], [3.825, 6.498, 22.695], [7.327, 5.064, 24.226], [7.327, 7.872, 24.166], [3.826, 2.624, 24.172], [9.08, 8.013, 20.074], [2.074, 5.383, 22.407], [9.036, 9.55, 18.571], [3.077, 5.011, 16.958], [9.076, 5.378, 22.403], [5.575, 3.913, 23.799], [9.076, 9.163, 23.796], [5.504, 1.654, 18.594], [0.325, 7.872, 24.169], [3.826, 1.252, 22.7], [2.069, 7.909, 22.212], [3.783, 6.714, 20.518], [0.326, 2.623, 24.171], [3.638, 10.147, 16.837], [7.288, 5.691, 18.327], [0.206, 10.706, 18.915], [2.077, 2.661, 22.217], [5.545, 4.418, 18.377], [9.128, 2.932, 20.123], [2.075, 3.915, 23.8], [0.316, 1.504, 20.574], [5.596, 9.618, 18.647], [2.013, 2.852, 20.122], [5.576, 5.381, 22.407], [5.576, 7.907, 22.213], [5.639, 3.052, 19.982], [5.48, 6.987, 18.425], [0.342, 3.903, 19.62], [7.246, 6.719, 20.466], [7.326, 1.248, 22.698], [0.324, 6.5, 22.696], [0.561, 10.269, 16.903], [8.282, 4.295, 17.084], [7.325, 2.622, 24.167], [0.326, 1.251, 22.699], [7.349, 9.263, 20.37], [7.327, 6.498, 22.696], [9.078, 7.906, 22.214], [5.575, 9.164, 23.795], [2.076, 10.635, 22.408], [8.411, 2.098, 16.299], [5.747, 8.744, 16.204], [7.356, 10.748, 16.818], [5.413, 0.29, 12.173], [9.674, 3.393, 14.703], [3.961, 2.567, 16.509], [6.839, 2.933, 15.085], [3.098, 6.003, 14.113], [0.406, 5.407, 17.348], [9.311, 8.953, 15.544], [2.195, 1.708, 18.527], [5.501, 4.766, 14.141], [7.327, 1.59, 20.512], [8.915, 6.829, 13.914], [2.043, 9.726, 18.905], [0.39, 6.796, 20.562], [7.708, 5.073, 15.02]]}, "notes_on_the_results": {"known_limit": "Where our DFT code holds a lanthanide's 4f shell in the core, it uses pslibrary's PAW files with an added f projector. That projector was set by agreement with VASP, so a repeat in VASP isn't wholly independent. "}, "run_times": ["melt and quench of 2 cells with the learned potential PET-MAD, 64 runs (161 atoms): 2,037 to 5,938 s each on 4 vCPUs (AMD EPYC, Intel Xeon).", "r²SCAN relaxation in our DFT code, 127 runs (161 atoms): 320 to 2,757 s each on 16 vCPUs (AMD EPYC, Intel Xeon).", "HSE06 single point in our DFT code, 4 runs (161 atoms): 553 to 1,303 s each on 16 vCPUs (AMD EPYC, Intel Xeon)."]}